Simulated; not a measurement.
{"film": "amorphous As₂Se₃", "guest": "Mn", "method": "Plane-wave PAW DFT in our DFT code, at Γ, in fixed periodic cells with one added atom of the guest. Many starts were proposed by a learned potential, and r²SCAN found every structure here, with a cutoff of 330 eV, coarse grids and a held total spin. Energies are single points at those structures, with a free spin and the program's search for lower electronic states, in r²SCAN, r²SCAN+rVV10 and PBEsol at 570 eV, and in HSE06 and DD-PBE0 at 510 eV. (The cutoffs are smooth, and the program's warnings quote their upper ends, 10% higher.) Another method may prefer another site, spin or path than r²SCAN's. DD-PBE0 is PBE0 with 1/ε∞ of exact exchange, here 0.13. A full shell with a wide gap was tested for a magnetic state only in r²SCAN. There is no spin–orbit coupling, and no thermal or zero-point term. A cell's highest filled and lowest empty Kohn–Sham levels are given where they lie at the guest, shifted for its images, which can put them outside the gap.", "cells": "The film is modelled by 6 periodic cells, with no surface, which were chosen from 10 for a low energy and a wide gap. First a learned NEP potential quenched them from the melt at a median rate of about 0.5 K/ps under 0.3 GPa, and the learned PET-MAD-S 1.6 annealed those. r²SCAN, in an earlier build of our DFT code, then aged each by keeping whichever of over 100 local disturbances lowered it, and r²SCAN+rVV10 relaxed it to zero stress. This record uses 2 of them.", "check_against_measurements": "We found no measured energy of solution or charge level to check these against. The charges missed their comparison: cells with Cu, Ag or Au are stablest at −1 at mid-gap, while tracers of all three drift as about +1 in the real glass. In HSE06, +1 lies under 0.1 eV higher (4% of the gap or less). The guest's Bader charge is nearly the same at both, so the glass holds the two further electrons. Ten ions' bonds in silica, two silicate glasses and As₂Se₃ were a mean of 3.7% from those in X-ray absorption, and mostly too long, which missed our mark of 3%. The measured ions have compensating charges nearby, which these lack, and six are in a glass of another composition.", "known_errors": "Cells scatter by a median 0.14 eV, and in 10 trials another seed's first search moved the stablest energy by a mean of 0.15 eV (each about 6% of a typical one), and at worst by 0.65 eV. In cells four times as large, 9 energies at charge +1 moved by a mean of 0.02 eV (about 1%), 16 at +2 by 0.10 eV (2%), and 10 at higher charges by 0.25 eV (5%), and at worst by 0.53 eV. About a tenth of charged sites have a potential that is centred away from the guest, and can be further off. VASP's r²SCAN, at the same structures, differed from 21 energies of solution by a mean of 0.04 eV (1.5%). A search twice as hard found a site over 0.1 eV lower for 16 of 81 charges, and ended that much higher for 3. Real films have rarer and deeper sites, and other defects, than a few small cells do, and their density may differ.", "film_alone": {"atoms_in_a_cell": {"As": 42, "Se": 63}, "density_g_per_cm3": 4.47, "r²SCAN_permittivity_at_Γ_as_a_median_of_three_cells": {"static": 10.57, "optical": 7.47}, "gap_at_Γ_eV": {"r²SCAN": 1.52, "r²SCAN+rVV10": 1.5, "PBEsol": 1.23, "HSE06": 2.0, "DD-PBE0": 2.0}, "flaws_summed_over_these_cells": {"As with 4 bonds": 1, "Se with 3 bonds": 2, "Se with 1 bonds": 1}}, "definitions": "An energy of solution is that of moving one atom from its own crystal (Mn started in its antiferromagnetic tetragonal (γ) form, which in r²SCAN and r²SCAN+rVV10 slides to bcc, relaxed in each semilocal method on a dense mesh), or from the vacuum, to the lowest site found in a cell. Any electrons go to or from the middle of that method's gap. A real contact sets another Fermi level, and each eV higher adds the charge × 1 eV, so a negative energy needn't mean that the metal dissolves. A charge is the whole cell's, and needn't be the guest's oxidation state. Its images are corrected by Kumagai and Oba's scheme. Charges from 0 to +4 were tried. A learned potential relaxed over 100 starts in a cell, in its voids and its bonds, and at each charge r²SCAN relaxed the lowest few and some others. The guest replaces no atom, so a slow reaction with the film could end lower. A charge has values only if r²SCAN leaves no loose electron, hole or spin in the film in at least half of the cells, though the film's own bonds may take up or give a pair of electrons. A level under 0 or over the gap lies in a band. Two of the film's atoms count as bonded up to 0.33 Å over their covalent radii's sum, unless both are Si, Ge, B or P and they share two or more N, O or C neighbours. A bond is listed as broken or made only if their distance also changes by over 0.5 Å, and a metal's contacts with metals, Si or Ge aren't listed.", "stablest_charge_at_mid-gap": {"r²SCAN": "0", "r²SCAN+rVV10": "0", "PBEsol": "0", "HSE06": "0", "DD-PBE0": "0"}, "its_mean_energy_of_solution_eV": {"from_its_crystal": {"r²SCAN": -1.39, "r²SCAN+rVV10": -1.45, "PBEsol": -0.59}, "from_the_free_atom": {"r²SCAN": -4.61, "r²SCAN+rVV10": -4.91, "PBEsol": -5.14, "HSE06": -4.16, "DD-PBE0": -4.21}}, "references'_moments_μB": {"the_free_atom": 5.0, "an_atom_of_its_crystal": {"r²SCAN": 3.7, "r²SCAN+rVV10": 3.7, "PBEsol": 0.9}}, "mean_charge_levels_over_the_valence_edge_eV": {"r²SCAN": {"+2/+1": 0.16, "+1/0": 0.38}, "r²SCAN+rVV10": {"+2/+1": 0.14, "+1/0": 0.39}, "PBEsol": {"+2/+1": -0.14, "+1/0": 0.4}, "HSE06": {"+2/0": 0.56}, "DD-PBE0": {"+2/0": 0.56}}, "methods_agree_on": {"the_stablest_charge": true, "the_sign_from_its_crystal": true, "the_sign_from_the_free_atom": true}, "by_charge": {"0": {"mean_from_its_crystal_eV": {"r²SCAN": -1.39, "r²SCAN+rVV10": -1.45, "PBEsol": -0.59}, "mean_from_the_free_atom_eV": {"r²SCAN": -4.61, "r²SCAN+rVV10": -4.91, "PBEsol": -5.14, "HSE06": -4.16, "DD-PBE0": -4.21}, "r²SCAN_lowest_sites": {"cell 1": {"from_its_crystal_eV": -1.33, "film's_bonds_changed": {"broken": {"As–Se": 1, "Se–Se": 1}, "made": {"As–Se": 2}}, "neighbours_Å": "Se 2.56, Se 2.58, Se 2.58, Se 2.62, Se 2.84", "guest's_Bader_charge_e": 1.13, "cell's_moment_μB": 5.0, "guest's_Hirshfeld_moment_μB": 4.42, "highest_filled_level": {"over_the_film's_valence_edge_eV": 0.27, "share_on_the_guest": 0.17}, "atoms_within_3.6_Å_of_the_guest_xyz": "Se 2.54 0.16 -0.20; Se -0.63 -0.29 2.49; Se -0.15 -2.38 -0.98; Se -1.32 2.27 0.06; Se 0.55 0.58 -2.73; Se -3.19 -0.46 -0.95"}, "cell 2": {"from_its_crystal_eV": -1.45, "film's_bonds_changed": {"broken": {"As–Se": 7, "Se–Se": 1}, "made": {"As–Se": 7}}, "neighbours_Å": "Se 2.60, Se 2.66, Se 2.68, Se 2.71, Se 2.77, Se 2.97", "guest's_Bader_charge_e": 1.17, "cell's_moment_μB": 5.0, "guest's_Hirshfeld_moment_μB": 4.46, "highest_filled_level": {"over_the_film's_valence_edge_eV": 0.22, "share_on_the_guest": 0.21}, "atoms_within_3.6_Å_of_the_guest_xyz": "Se 1.54 -1.05 1.81; Se -0.67 -1.75 -1.89; Se 2.18 0.39 -1.51; Se -1.73 1.57 -1.38; Se -1.87 0.46 1.99; Se 1.24 2.27 1.47; As 1.62 -1.94 -2.11; As 3.33 -0.07 0.64"}}}, "+1": {"mean_from_its_crystal_eV": {"r²SCAN": -1.01, "r²SCAN+rVV10": -1.09, "PBEsol": -0.37}, "mean_from_the_free_atom_eV": {"r²SCAN": -4.23, "r²SCAN+rVV10": -4.54, "PBEsol": -4.92, "HSE06": -3.37, "DD-PBE0": -3.7}, "r²SCAN_lowest_sites": {"cell 1": {"from_its_crystal_eV": -0.8, "charge_correction_in_that_eV": 0.17, "film's_bonds_changed": {"broken": {"As–Se": 2, "Se–Se": 1}, "made": {"As–Se": 2}}, "neighbours_Å": "Se 2.50, Se 2.52, Se 2.53, Se 2.54, Se 2.58", "guest's_Bader_charge_e": 1.13, "cell's_moment_μB": 4.0, "guest's_Hirshfeld_moment_μB": 3.93, "lowest_empty_level": {"over_the_film's_valence_edge_eV": 0.26, "share_on_the_guest": 0.23}, "atoms_within_3.6_Å_of_the_guest_xyz": "Se -0.51 -0.25 2.44; Se -0.10 -2.39 -0.79; Se 2.53 0.17 0.06; Se -1.23 2.21 0.16; Se 0.66 0.47 -2.45; Se -3.11 -0.50 -0.84"}, "cell 2": {"from_its_crystal_eV": -1.22, "charge_correction_in_that_eV": 0.09, "film's_bonds_changed": {"broken": {"As–Se": 7}, "made": {"As–Se": 4, "As–As": 1}}, "neighbours_Å": "Se 2.44, Se 2.46, Se 2.53, Se 2.74, As 2.75, Se 2.94", "guest's_Bader_charge_e": 1.14, "cell's_moment_μB": 4.0, "guest's_Hirshfeld_moment_μB": 3.96, "lowest_empty_level": {"over_the_film's_valence_edge_eV": 0.5, "share_on_the_guest": 0.22}, "atoms_within_3.6_Å_of_the_guest_xyz": "Se 0.92 -2.05 -0.96; Se -1.40 1.90 0.70; Se 1.93 0.85 -1.39; Se 1.79 0.17 2.07; As -1.66 -0.98 1.96; Se -1.70 0.46 -2.36; Se -1.08 -3.26 -0.74"}}}, "+2": {"mean_from_its_crystal_eV": {"r²SCAN": -0.41, "r²SCAN+rVV10": -0.47, "PBEsol": 0.39}, "mean_from_the_free_atom_eV": {"r²SCAN": -3.63, "r²SCAN+rVV10": -3.93, "PBEsol": -4.16, "HSE06": -3.28, "DD-PBE0": -3.33}, "r²SCAN_lowest_sites": {"cell 1": {"from_its_crystal_eV": -0.51, "charge_correction_in_that_eV": 0.52, "film's_bonds_changed": "none", "neighbours_Å": "Se 2.51, Se 2.57, Se 2.62, Se 2.67", "guest's_Bader_charge_e": 1.12, "cell's_moment_μB": 5.0, "guest's_Hirshfeld_moment_μB": 4.51, "atoms_within_3.6_Å_of_the_guest_xyz": "Se -1.89 -0.70 -1.50; Se -0.07 -0.09 2.57; Se 2.41 -0.81 -0.65; Se -0.37 2.59 -0.50; As 1.30 2.64 1.30; As 2.15 0.27 -2.81"}, "cell 2": {"from_its_crystal_eV": -0.31, "charge_correction_in_that_eV": 0.48, "film's_bonds_changed": "none", "neighbours_Å": "Se 2.51, Se 2.54, Se 2.60, Se 2.63, Se 3.09", "guest's_Bader_charge_e": 1.13, "cell's_moment_μB": 5.0, "guest's_Hirshfeld_moment_μB": 4.44, "atoms_within_3.6_Å_of_the_guest_xyz": "Se -0.11 2.11 -1.36; Se 1.45 -1.42 -1.52; Se -1.59 -0.90 1.86; Se 1.81 0.53 1.84; Se -2.33 -0.69 -1.90; As -2.42 1.69 -1.23; As -0.30 -1.01 -3.19; As 0.34 -0.62 3.40"}}}}, "charges_with_no_value": {"+3": "In r²SCAN a hole lies in the film, or in a new bond between its anions, in most or all of the cells.", "+4": "In r²SCAN a hole lies in the film, or in a new bond between its anions, in most or all of the cells."}, "doubts": ["Some of these results are doubtful; see the notes after them."], "notes_on_the_results": {"doubts": ["No lower charge than the stablest was tried.", "At charge 0 in cell 1, the guest binds to or undoes a flaw of the cell's own (As with 4 bonds, Se with 3 bonds), which may hold some of the charge, and may be rarer in a real film.", "At charge +1 in cell 1, the guest binds to or undoes a flaw of the cell's own (As with 4 bonds, Se with 3 bonds), which may hold some of the charge, and may be rarer in a real film.", "At charge +1 in cell 2, the guest binds to or undoes a flaw of the cell's own (Se with 1 bonds, Se with 3 bonds), which may hold some of the charge, and may be rarer in a real film.", "At charge +2 in cell 1, the guest binds to or undoes a flaw of the cell's own (As with 4 bonds), which may hold some of the charge, and may be rarer in a real film.", "At charge +2 in cell 2, the guest binds to or undoes a flaw of the cell's own (Se with 1 bonds), which may hold some of the charge, and may be rarer in a real film."]}, "run_times": ["the guest's starting places, by geometry alone, 2 runs: 12 s each on 4 vCPUs (AMD EPYC 9755).", "relaxations with a learned potential, and not DFT, 20 runs (106 atoms): 2 to 21 s each on one shared H100.", "relaxations at each charge, in r²SCAN at the searches' cutoff, in our DFT code, 2 runs (106 atoms): 255 to 324 s each on one H100.", "single points in r²SCAN, then r²SCAN+rVV10, then PBEsol, with the search for lower states, in our DFT code, 8 runs (105 to 106 atoms): 141 to 1,840 s each on 8 vCPUs (AMD EPYC, AMD EPYC 9755).", "single points in HSE06, then DD-PBE0, with the search for lower states, in our DFT code, 2 runs (105 atoms): 23 to 62 s each on one H200.", "relaxations at each charge, in r²SCAN at the searches' cutoff, in our DFT code, 2 runs (106 atoms): 1,676 to 4,350 s each on 4 vCPUs (AMD EPYC 9755).", "single points in HSE06, then DD-PBE0, with the search for lower states, in our DFT code, 6 runs (106 atoms): 47 to 59 s each on one H100.", "relaxations of the film with the guest taken out, in r²SCAN at the searches' cutoff, in our DFT code, 2 runs (105 atoms): 560 to 696 s each on 4 vCPUs (AMD EPYC 9755).", "single points in r²SCAN, with the search for lower states, in our DFT code, 2 runs (105 atoms): 257 to 451 s each on 8 vCPUs (AMD EPYC 9755).", "the free atom in r²SCAN, in our DFT code (1 atoms): 28 s on 8 vCPUs (AMD EPYC).", "the free atom in r²SCAN+rVV10, in our DFT code (1 atoms): 37 s on 8 vCPUs (AMD EPYC).", "the free atom in PBEsol, in our DFT code (1 atoms): 21 s on 8 vCPUs (AMD EPYC).", "the free atom in HSE06, in our DFT code (1 atoms): 31 s on 8 vCPUs (AMD EPYC).", "the free atom in DD-PBE0, in our DFT code (1 atoms): 43 s on 8 vCPUs (AMD EPYC 9755).", "the guest's own crystal, relaxed in r²SCAN, in our DFT code (2 atoms): 22 s on 8 vCPUs (AMD EPYC).", "the guest's own crystal, relaxed in r²SCAN+rVV10, in our DFT code (2 atoms): 30 s on 8 vCPUs (AMD EPYC).", "the guest's own crystal, relaxed in PBEsol, in our DFT code (2 atoms): 14 s on 8 vCPUs (AMD EPYC)."]}